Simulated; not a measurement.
{"subject": "A step of wet etching: the In–O bond of [In(OH)₃–OSi(OH)₃]⁻, attacked in water by OH⁻, with 3 further water molecules", "context": "The cluster is a free molecule that stands for one site of a silicate of In, with no lattice to hold it. A metal starts with at most four neighbours here, fewer than it has in many solids, and so may react far more easily than its film. Its levels include its uptake of water, which is taken to be fast, so they aren't like for like with a nonmetal's. It can take up only the case's own few waters, which it shares with any second metal, so it may still have too few. The etchant is met in TMAH, KOH and ammonia baths. Clusters and etchants are crossed systematically, so this needn't be a workable etch, and one step's rate isn't a film's etch rate.", "cluster_smiles": "O[Si](O)(O)[O:2][In-:1]([OH])([OH])[OH]", "etchant_smiles": "[OH-:3]", "numbered_atoms": "1 is the centre, 2 leaves it, and 3 or an atom like it attacks. Protons on N, O, S and halogens are free to move, so the names are of the starting forms.", "total_charge": -2, "method": {"search": "A learned potential (OrbMol-v2), with a correction for the solvent that we fitted to DFT, searched at random for the complexes, intermediates and saddles, with protons passing directly or by way of the other molecules. It kept only paths on which the named etchant breaks the named bond, though a water may bind the centre too, and which leave the cluster's other bonds whole. So an attack by another of the molecules, on another bond or on a capping group may be faster. It also left out structures with a further bridge to a metal, which can be much lower. Most of that search ran on a quicker network that we taught to copy the potential, which then refined the lowest. A second search tried more of the waters on each metal, and other ways of sharing them and their protons, at the minima and saddles of the likelier paths, and a third did so again at those that then seemed to decide the barrier. DFT converged those that seemed clearly lower, and ωB97M-V chose among them. B3LYP-D4 binds each of a metal's ligands about 10 kJ/mol more weakly than ωB97M-V. That, and its liking for H₃O⁺, were then allowed for in choosing those forms, the paths and the side wells. All structures are closed shells, so no path by way of radicals, or of the solid's own electrons and holes, was searched.", "structures_and_vibrations": "B3LYP-D4 in PySCF, in a C-PCM continuum of water with SMD's radii (but at least 2 Å for metals), then converged the lowest candidates, followed each saddle downhill to both its ends by relaxations in short steps, and gave the vibrations, by differences of its forces. Its basis is def2-SVP on H to F, and def2-TZVP on heavier atoms without the main groups' f functions, with diffuse functions on N, chalcogens and halogens. Every structure, vibration and energy here is from DFT or beyond. ", "energies": "Final energies are single points by PySCF, in the def2-TZVPD basis with density fitting, in SMD's continuum of water at 25 °C, with SMD18's radii for Br and I and at least 2 Å for each metal. Elements past Kr have def2's scalar-relativistic core potentials, and there is no other relativity, no spin–orbit coupling and no counterpoise correction. The second continuum is C-PCM, with 1.2 times the van der Waals radii (1.32 Å for H, and at least 2.4 Å for metals) and no surface tensions. The values in a vacuum are on the same structures. There most ions with two or more negative charges don't bind their last electrons, which only the basis holds in. CCSD(T) is a composite estimate of its basis limit in a vacuum, with ωB97M-V's solvation energy added: Hartree–Fock in quadruple zeta, MP2's correlation extrapolated from triple and quadruple zeta (both by PySCF), and Psi4's DLPNO-CCSD(T) less its local MP2 in triple zeta, with its normal cut-offs, but for a tight one on pairs and looser ones on triples. The bases are jun-cc-pV(n+d)Z for H, B to F and Al to Cl, cc-pwCVnZ for the d block, and aug-cc-pwCVnZ less its highest diffuse shell for the heavier p block, with core potentials from Cu on. The d block's outer cores and the heavier p block's d shells are correlated, and other cores are frozen. On 14 small reactions of ours, the local approximation was 0.014 eV (0.6% of their mean size) from canonical CCSD(T) on average, and at most 0.04 eV (3%), and bound every complex a little too weakly.", "charges_and_bond_orders": "Charges, Wiberg's bond orders (both in intrinsic atomic orbitals) and frontier levels are ωB97M-V's in SMD. Atoms are numbered by their lines in that point's own structure, and angles are in degrees.", "free_energies": "A free energy adds to each method's energy the zero-point and thermal terms of a rigid rotor and harmonic oscillator, with Grimme's free-rotor entropy for soft modes, at 1 mol/L. Each state is the lowest arrangement that was found for it, with no symmetry number or entropy of conformers, so values are for one bond. Changes of conformer and of hydrogen bonds, the moves of protons away from an intermediate's centre or within the reactants' and products' complexes, and a metal's uptake of water are all taken to be fast.", "barriers_and_rates": "The barrier is the largest rise in free energy along the path, from the separate reactants, their complex, or any intermediate that is reached before that rise's top. B3LYP-D4, with estimated thermal terms, judges which minima off the path are so reached. But where such a minimum seemed deep enough to raise the barrier, and its way in lay within about 30 kJ/mol of that top, ωB97M-V at 25 °C settles it for all methods. Every method's barrier is along the path that is lowest by ωB97M-V, which needn't be its own lowest. Rates are Eyring's, with no tunnelling or recrossing. The continuum is that of pure water at 25 °C at every temperature, which is a rough stand-in for a hot or concentrated bath, and its own entropy is counted in the energy. Bringing molecules together costs a gas's entropy here, so a barrier from the separate reactants probably grows too fast with temperature, by roughly 15 kJ/mol in 100 K, and these rates give no reliable activation energy."}, "known_errors": "These calculations missed their check against measurements, in every method. On 31 measured rates of molecules in water, ωB97M-V's barriers are 13 kJ/mol (17%) off on average, which is over a hundredfold in rate. It orders 49 of 53 clearly different pairs of molecules' rates rightly, but its differences are about as far off as the measured ones are large. Against 19 etch rates of Si, Ge and their compounds, each taken as one site's barrier, it's 27 kJ/mol (30%) off, and orders only 16 of 21 clear pairs rightly, so it doesn't predict selectivities. Its 22 activation energies are 30 kJ/mol (51%) too low on average. No molecule tested an oxidation, fluoride's attack on Si, or any bond of Si or Ge but Si–O, and nothing tested HfO₂, ZrO₂, a low-k film or any III–V compound but AlN. For metals, ωB97M-V's barriers are 15 kJ/mol (29%) too low on average for eight exchanges on dissolved Al and Ga. Against nine etch rates of metals' oxides they are 44 (54%) too low, and order only 8 of 14 clear pairs rightly. Water's own path also runs in such a bath, so a barrier above water's doesn't mean that this etchant slows the step. In our own tests, three new searches in place of the one, with an earlier and less thorough way of following them up, moved 102 barriers by 4 kJ/mol (6%) on average, 13 of them by over 10, and by at most 26. Converging and vibrating the structures again in a triple-zeta basis on every atom moved 21 smaller cases' barriers by 1.2 kJ/mol (1.4%) on average, and by at most 4. The forces leave out the grid's response. Adding it, on a finer grid, moved 34 structures' free energies by 0.3 kJ/mol on average (0.4% of a typical barrier), and by at most 3.", "separate_reactants": {"about": "The zero of every level is the cluster alone at 1 mol/L, and the etchant together with its waters at 1 mol/L, each in the continuum. Its metal has taken up no more water there, so the other levels include any that it then binds.", "cluster": {"centre": "In6", "centre's_charge": 1.62, "centre's_neighbours": [{"atoms": "In6–O5", "group": "O(Si), which leaves", "length_ang": 2.09, "bond_order": 0.47, "charge": -1.09, "hydrogen_bonds_accepted": 0}, {"atoms": "In6–O7", "group": "OH", "length_ang": 2.064, "bond_order": 0.58, "charge": -1.01, "hydrogen_bonds_accepted": 0, "angle_from_the_leaving_atom": 111}, {"atoms": "In6–O8", "group": "OH", "length_ang": 2.096, "bond_order": 0.5, "charge": -0.96, "hydrogen_bonds_accepted": 1, "angle_from_the_leaving_atom": 98}, {"atoms": "In6–O9", "group": "OH", "length_ang": 2.063, "bond_order": 0.58, "charge": -1.01, "hydrogen_bonds_accepted": 0, "angle_from_the_leaving_atom": 105}], "highest_filled_eV": -10.406, "lowest_empty_eV": 0.214}, "etchant_with_its_waters": {"molecules": "OH⁻ + 3 H₂O", "highest_filled_eV": -9.85}}, "mechanism": "hydrolysis, in which the metal's uptake of water isn't counted as a step of its own", "lowest_path_found": [{"point": "the reactants' complex", "molecules": "InSiH₇O₈²⁻ + 3 H₂O", "free_energy_at_25_C_kJ_per_mol": {"ωB97M-V": -12.5, "PBE0-D3(BJ)": -7.7, "r²SCAN-D4": -23.6, "LC-ωPBE-D3(BJ)": -2.6, "ωB97M-V in C-PCM": -21.8}, "energy_without_thermal_terms_by_ωB97M-V_kJ_per_mol": -101.0, "centre": "In6", "centre's_charge": 1.52, "centre's_neighbours": [{"atoms": "In6–O5", "group": "O(Si), which leaves", "length_ang": 2.156, "bond_order": 0.39, "charge": -1.07, "hydrogen_bonds_accepted": 1}, {"atoms": "In6–O7", "group": "OH", "length_ang": 2.152, "bond_order": 0.45, "charge": -0.96, "hydrogen_bonds_accepted": 1, "angle_from_the_leaving_atom": 97}, {"atoms": "In6–O8", "group": "OH", "length_ang": 2.112, "bond_order": 0.53, "charge": -1.03, "hydrogen_bonds_accepted": 0, "angle_from_the_leaving_atom": 113}, {"atoms": "In6–O9", "group": "OH", "length_ang": 2.132, "bond_order": 0.45, "charge": -0.97, "hydrogen_bonds_accepted": 1, "angle_from_the_leaving_atom": 106}, {"atoms": "In6–O10", "group": "OH", "length_ang": 2.186, "bond_order": 0.41, "charge": -0.97, "hydrogen_bonds_accepted": 1, "angle_from_the_leaving_atom": 92}]}, {"point": "saddle 1", "what": "Between the two ends of its descents, In6–O5 breaks.", "unstable_mode_per_cm": "78i", "that_mode_mostly_changes": ["O5–In6"], "free_energy_at_25_C_kJ_per_mol": {"ωB97M-V": 21.4, "PBE0-D3(BJ)": 24.8, "r²SCAN-D4": 13.9, "LC-ωPBE-D3(BJ)": 30.7, "ωB97M-V in C-PCM": 13.8}, "energy_without_thermal_terms_by_ωB97M-V_kJ_per_mol": -70.2, "centre": "In6", "centre's_charge": 1.56, "centre's_neighbours": [{"atoms": "In6–O5", "group": "O(Si), which leaves", "length_ang": 3.08, "bond_order": 0.08, "charge": -1.07, "hydrogen_bonds_accepted": 2}, {"atoms": "In6–O7", "group": "OH", "length_ang": 2.089, "bond_order": 0.52, "charge": -0.96, "hydrogen_bonds_accepted": 1, "angle_from_the_leaving_atom": 75}, {"atoms": "In6–O8", "group": "OH", "length_ang": 2.089, "bond_order": 0.51, "charge": -0.94, "hydrogen_bonds_accepted": 2, "angle_from_the_leaving_atom": 77}, {"atoms": "In6–O9", "group": "OH", "length_ang": 2.092, "bond_order": 0.49, "charge": -0.9, "hydrogen_bonds_accepted": 2, "angle_from_the_leaving_atom": 76}, {"atoms": "In6–O10", "group": "OH", "length_ang": 2.093, "bond_order": 0.56, "charge": -1.02, "hydrogen_bonds_accepted": 0, "angle_from_the_leaving_atom": 175}]}, {"point": "the products' complex", "molecules": "InH₇O₆²⁻ + SiH₄O₄ + H₂O", "free_energy_at_25_C_kJ_per_mol": {"ωB97M-V": 2.6, "PBE0-D3(BJ)": 11.2, "r²SCAN-D4": -11.2, "LC-ωPBE-D3(BJ)": 14.2, "ωB97M-V in C-PCM": -2.8}, "energy_without_thermal_terms_by_ωB97M-V_kJ_per_mol": -73.3, "centre": "In6", "centre's_charge": 1.49, "centre's_neighbours": [{"atoms": "In6–O5", "group": "OH(Si), which leaves", "length_ang": 4.055, "bond_order": 0, "charge": -0.98, "hydrogen_bonds_accepted": 0}, {"atoms": "In6–O7", "group": "OH", "length_ang": 2.18, "bond_order": 0.4, "charge": -0.96, "hydrogen_bonds_accepted": 1}, {"atoms": "In6–O8", "group": "OH", "length_ang": 2.172, "bond_order": 0.41, "charge": -0.96, "hydrogen_bonds_accepted": 1}, {"atoms": "In6–O9", "group": "OH", "length_ang": 2.187, "bond_order": 0.41, "charge": -0.97, "hydrogen_bonds_accepted": 1}, {"atoms": "In6–O10", "group": "OH", "length_ang": 2.163, "bond_order": 0.41, "charge": -0.96, "hydrogen_bonds_accepted": 1}, {"atoms": "In6–O11", "group": "OH", "length_ang": 2.144, "bond_order": 0.48, "charge": -1.05, "hydrogen_bonds_accepted": 0}, {"atoms": "In6–O13", "group": "OH₂", "length_ang": 2.465, "bond_order": 0.19, "charge": -0.76, "hydrogen_bonds_accepted": 0}]}], "barrier": {"at_25_C_kJ_per_mol": {"ωB97M-V": 33.9, "PBE0-D3(BJ)": 32.5, "r²SCAN-D4": 37.5, "LC-ωPBE-D3(BJ)": 33.3, "ωB97M-V in C-PCM": 35.6}, "range_over_the_methods_kJ_per_mol": 5.0, "that_range_as_percent_of_ωB97M-V's_barrier": 15, "by_ωB97M-V_it_runs": "from the reactants' complex to saddle 1", "its_parts_by_ωB97M-V_kJ_per_mol": {"energy_in_a_vacuum": 27.4, "the_continuum": 3.4, "zero_point_energy": 2.3, "thermal_enthalpy": -1.7, "minus_T_times_entropy": 2.5}, "the_same_rise_by_the_structures'_B3LYP-D4_kJ_per_mol": 29.7}, "rates": [{"celsius": 25, "barrier_by_ωB97M-V_kJ_per_mol": 33.9, "log10_of_the_rate_per_second_with_1_mol_per_L_of_etchant": {"ωB97M-V": 6.9, "PBE0-D3(BJ)": 7.1, "r²SCAN-D4": 6.2, "LC-ωPBE-D3(BJ)": 7.0, "ωB97M-V in C-PCM": 6.6}}, {"celsius": 80, "barrier_by_ωB97M-V_kJ_per_mol": 34.7, "log10_of_the_rate_per_second_with_1_mol_per_L_of_etchant": {"ωB97M-V": 7.7, "PBE0-D3(BJ)": 7.2, "r²SCAN-D4": 7.2, "LC-ωPBE-D3(BJ)": 6.4, "ωB97M-V in C-PCM": 7.5}}], "net_reaction": {"about": "That bond's reaction with the neutral reagent, between separate molecules in the continuum with no explicit water, each at 1 mol/L but for water, which is pure. Against eight measured equilibria, ωB97M-V's net reactions are 28 kJ/mol (109%) too favourable for the four in which HF replaces a borate's OH, and 6 (47%) off on average for the rest.", "smiles": "O + O[Si](O)(O)[O][In-]([OH])([OH])[OH] >> O[Si](O)(O)O + [OH][In-]([OH])([OH])[OH]", "free_energy_at_25_C_kJ_per_mol": {"ωB97M-V": 21.0, "PBE0-D3(BJ)": 22.9, "r²SCAN-D4": 22.9, "LC-ωPBE-D3(BJ)": 22.3, "CCSD(T)": 22.1, "ωB97M-V in C-PCM": 25.7}, "energy_without_thermal_terms_by_ωB97M-V_kJ_per_mol": 49.2}, "starts_in_the_search": 11117, "doubts": ["With a charge of -2, the continuum's errors are likely to be much larger than usual."], "series": ["[M(OH)₃–OSi(OH)₃]⁻, in which what changes is the element M", "[In(OH)₃–OSi(OH)₃]⁻ with each etchant"], "structures_ang": {"the separate cluster": ["O 1.597 2.347 1.459", "Si 1.015 1.554 0.130", "O -0.502 2.087 -0.221", "O 2.081 2.113 -1.004", "O 1.033 -0.043 0.291", "In -0.517 -1.424 0.043", "O -0.209 -2.607 -1.619", "O -2.069 -0.060 -0.303", "O -0.639 -2.397 1.858", "H 1.148 2.174 2.299", "H -1.187 1.357 -0.302", "H 1.945 1.813 -1.915", "H 0.020 -3.505 -1.333", "H -2.497 -0.241 -1.154", "H -1.220 -3.168 1.772"], "the reactants' complex": ["O -0.162 -2.837 1.999", "Si 0.399 -1.345 1.543", "O 2.030 -1.314 1.741", "O -0.361 -0.365 2.624", "O 0.020 -0.968 0.019", "In 1.113 0.405 -1.234", "O -0.592 1.390 -2.102", "O 1.704 -0.432 -3.081", "O 1.355 2.173 -0.068", "O 3.023 -0.262 -0.405", "O -0.732 2.103 1.605", "O -2.598 1.571 -0.392", "O -2.596 -1.251 -0.460", "H 0.279 -3.602 1.603", "H 2.515 -0.936 0.926", "H -0.513 0.567 2.301", "H -0.882 0.904 -2.888", "H 1.016 -0.252 -3.738", "H 2.186 2.101 0.424", "H 3.399 -0.939 -0.987", "H 0.077 2.170 1.015", "H -1.467 1.947 0.964", "H -2.806 0.618 -0.289", "H -1.859 1.546 -1.077", "H -1.613 -1.178 -0.293", "H -2.932 -1.816 0.252"], "saddle 1": ["O 2.269 0.134 -1.645", "Si 1.288 1.430 -1.316", "O 1.892 2.277 -0.020", "O 1.561 2.380 -2.655", "O -0.217 1.001 -1.047", "In 0.035 -0.651 1.540", "O 0.517 1.308 2.082", "O -1.995 -0.825 1.080", "O 1.397 -1.561 0.238", "O 0.369 -1.834 3.234", "O -2.092 1.966 0.540", "O 0.025 -2.955 -1.679", "O -1.878 -0.924 -1.656", "H 2.069 -0.594 -0.997", "H 1.453 1.982 0.828", "H 1.125 3.244 -2.660", "H -0.292 1.821 1.906", "H -2.401 -1.461 1.688", "H 2.039 -2.068 0.759", "H -0.018 -1.399 4.009", "H -1.353 1.712 -0.090", "H -2.350 1.088 0.885", "H -0.709 -2.303 -1.775", "H 0.581 -2.536 -0.977", "H -2.113 -1.047 -0.706", "H -1.203 -0.183 -1.568"], "the products' complex": ["O 4.520 -1.513 -1.683", "Si 3.058 -0.959 -1.156", "O 1.968 -2.177 -1.248", "O 2.608 0.301 -2.095", "O 3.323 -0.512 0.392", "In -0.598 0.517 0.336", "O 0.469 1.461 -1.313", "O 1.130 0.088 1.580", "O -2.541 0.624 -0.662", "O -0.366 -1.489 -0.441", "O -0.944 2.313 1.455", "O -4.291 0.057 1.147", "O -1.853 -0.594 2.145", "H 4.593 -1.762 -2.616", "H 1.015 -1.926 -0.953", "H 1.749 0.791 -1.796", "H 0.678 2.372 -1.058", "H 1.255 0.824 2.197", "H -2.632 1.501 -1.063", "H -1.024 -1.620 -1.138", "H -1.761 2.717 1.129", "H 2.470 -0.252 0.905", "H -3.676 0.358 0.389", "H -4.616 0.873 1.556", "H -1.728 -1.553 2.071", "H -2.807 -0.437 1.921"]}, "run_times": ["search by a learned potential (OrbMol-v2) plus a model of solvation (26 atoms): 961 s on 32 vCPUs (Intel Xeon).", "convergence of saddles, with the descents to their ends, by B3LYP-D4 in C-PCM water, in PySCF, 2 runs (26 atoms): 669 to 901 s each on 8 vCPUs (AMD EPYC, Intel Xeon).", "relaxation of the lowest candidates by B3LYP-D4 in C-PCM water, in PySCF, 4 runs (15 to 26 atoms): 149 to 472 s each on 8 vCPUs (AMD EPYC).", "search by a learned potential (OrbMol-v2) plus a model of solvation, 5 runs (11 to 26 atoms): 142 to 790 s each on 16 vCPUs (AMD EPYC, Intel Xeon).", "vibrations by B3LYP-D4 in C-PCM water, in PySCF, 3 runs (26 atoms): 489 to 729 s each on 32 vCPUs (AMD EPYC).", "def2-TZVPD single points in PySCF, in four functionals in SMD water, and in ωB97M-V also in C-PCM and a vacuum, 5 runs (26 atoms): 739 to 793 s each on 8 vCPUs (AMD EPYC, Intel Xeon).", "vibrations by B3LYP-D4 in C-PCM water, in PySCF (15 atoms): 254 s on 16 vCPUs (AMD EPYC).", "relaxation of the lowest candidates by B3LYP-D4 in C-PCM water, in PySCF, 4 runs (3 to 11 atoms): 17 to 117 s each on 4 vCPUs (AMD EPYC).", "vibrations by B3LYP-D4 in C-PCM water, in PySCF, 4 runs (3 to 11 atoms): 7 to 123 s each on 4 vCPUs (AMD EPYC).", "search by a learned potential (OrbMol-v2) plus a model of solvation, 3 runs (3 to 9 atoms): 10 to 208 s each on 4 vCPUs (AMD EPYC, Intel Xeon).", "def2-TZVPD single points in PySCF, in four functionals in SMD water, and in ωB97M-V also in C-PCM and a vacuum, 5 runs (3 to 15 atoms): 18 to 323 s each on 4 vCPUs (AMD EPYC, Intel Xeon)."]}